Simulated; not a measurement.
{"formula": "MgZrIr2", "space_group": "P4/mmm", "property": "optical response and colour of a metal", "method": {"name": "r²SCAN", "program": "dft", "known_error": "In our tests on 21 metals, its reflectance near 633 nm missed the measured one by 4 percentage points in the median, but by 19 to 28 in copper, TiN and AuAl₂, and in an earlier test by 38 in VN."}, "notes": ["The spectrum is that of independent particles, without local fields or spin–orbit coupling. The free electrons' damping isn't calculated, but taken as 0.1 eV. The transitions between bands are smeared by 0.1 eV, and their lifetimes, which would smooth peaks and dips, are left out.", "A reflectance is a flat surface's at normal incidence, and the colour is that of its mirror reflection in daylight. They and ε are means over polarisations. The film is free-standing and has that mean ε, and the sunlight is AM1.5G. The sphere is far smaller than the wavelength, and a value for a range is a mean over photon energy. The dip is the lowest clear local minimum from 390 to 750 nm, and its place is only rough.", "The lowest plasmon is taken as the first energy at which ε₁ rises through zero with an ε₂ under 2, or under 5 if that zero is sharp. The strongest peak of energy loss can lie far higher. Over 8 eV ε₁ often grazes zero, so the plasmon can be many eV wide, and another zero could have counted. Its energy hasn't been tested against measurement."], "values": {"unscreened_plasma_energy_of_free_electrons_eV": 3.38, "least_unscreened_plasma_energy_over_polarisations_eV": 3.04, "polarisation_of_plasmon_and_onset": "along c", "lowest_plasmon_eV": 15.3, "interband_onset_eV": null, "reflectance_percent": {"450 nm": 48, "550 nm": 58, "633 nm": 58, "650 nm": 59}, "permittivity_at_633_nm": {"ε1": -0.61, "ε2": 27}, "dip_in_reflectance": {"wavelength_nm": 400, "reflectance_percent": 44}, "interband_ε2": {"0.5 eV": 36, "0.75 eV": 46, "1 eV": 41, "1.25 eV": 39, "1.5 eV": 35, "2 eV": 26, "3 eV": 13, "5 eV": 13}, "plasmonic_quality_−ε1/ε2_at_633_nm": 0.02, "colour_CIELAB": {"L*": 80, "a*": -1, "b*": 9, "C*": 9}, "sunlight_absorbed_by_an_opaque_piece_percent": 42, "daylight_through_a_10_nm_film_percent": 20, "width_of_hyperbolic_range_eV": 0.0, "absorption_of_a_small_sphere_in_water_um2_per_um3": {"400 to 700 nm": 14, "700 to 1350 nm": 3.5}, "mean_interband_ε2_from_800_to_2500_nm": 40}, "structure": {"cell": {"a": 4.405, "c": 3.349}, "sites": [["Mg", "1a", 0, 0, 0], ["Zr", "1c", 0.5, 0.5, 0], ["Ir", "2e", 0, 0.5, 0.5]], "relaxed_in": "r²SCAN", "starting_structure": "a calculated one from the Open Quantum Materials Database"}, "ground_state": {"method": "r²SCAN", "program": "dft", "energy_above_hull_meV_per_atom": 38, "magnetic_order": "none"}, "notes_on_the_results": {"notes": ["The free electrons' plasma energy is 3.38 eV (3.0 across c and 4.0 along c). The plasmon is given for light polarised along c, where the crystal conducts best. That polarisation's ε₁ first rises through zero at 0.40 eV, but with an ε₂ of 52 that is too damped to count as a plasmon. The lowest zero that is sharp, or has little loss, is the plasmon at 15.30 eV.", "Up to 8 eV, the mean ε₂ of the transitions between bands has local peaks of 47 at 0.7 eV and 18 at 3.8 eV. For light polarised along c, the ε₂ of the transitions between bands is already over 1 at 0.3 eV, the lowest energy that is looked at, so no onset is given. A clear window, in which it stays under 1 just above the plasmon, is looked for only where the plasmon lies under 5 eV.", "At 633 nm, by axis, ε is −2.2 + 31i across c and 2.5 + 20i along c. Depending on the polarisation, it reflects 62% across c and 51% along c, a contrast of 10 points by the unrounded values.", "The absorption of a small sphere of it in water has no strong, clear peak between 0.5 and 5 eV, but rises to 42 μm² per μm³ by 5 eV. The sphere's plasmon needs ε₁ near −3.5 and a small ε₂.", "From 0.73 eV to 1.83 eV, ε₁ is negative for one polarisation and positive for another, and that is the widest of several such stretches. But to count as hyperbolic it has to be larger in size than ε₂ in both, and no such range is 0.05 eV wide. Within that stretch it comes nearest at 1.20 eV, where ε is 30 + 40i across c and −22 + 37i along c.", "The remaining notes are on the crystal's structure and ground state.", "The crystal lies 38 meV per atom above another structure of this formula, one from the Materials Project in space group Fm-3m."]}, "run_times": {"this_property": ["r²SCAN single point with independent-particle optics (4 atoms, 882 k-points, 441-point k-mesh for the optics, 66 bands, k·p interpolation between the k-points): 47 s on 4 vCPUs (Intel Xeon)."]}}